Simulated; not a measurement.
{"material": "amorphous GeMgO₃ on 4H-SiC", "family": "amorphous insulators on GaN and silicon carbide", "design": {"channel": "4H-SiC", "host": "Ge", "guest": "Mg", "share": 0.5, "nitrogen": 0}, "what": "one periodic stack of amorphous GeMgO₃ and 4H-SiC(0001), with two interfaces", "formula": "Mg22C120Ge22H24O78Si120", "method": "Quenched from the melt with the learned potential PET-MAD, and partly relaxed in r²SCAN with the channel's inner planes held. The barriers use this stack's line-up, HSE06 edges for the channel, and dielectric-dependent PBE0 edges for the vibrating glass. The channel is two mirrored halves, whose backs are capped with hydrogen and face each other across a gap.", "check_against_measurements": {"summary": "Barriers for holes were compared with 18 photoemission values from three groups, mostly of simple oxides on GaN. A change of insulator within one group's values was 0.63 eV off, against 1.03 eV for predicting no change, but among the metal oxides alone it was hardly better than predicting no change. Barriers for electrons failed the same check (1.6 eV off, no better than no change), and oxynitrides, the interface's own dipole and the other properties are unchecked.", "properties": {"barrier for holes": {"bar": "missed, with an error in a change of 0.63 eV, where 0.5 was allowed and predicting no change gives 1.03", "least_change_taken_as_resolved": "0.65 eV"}}, "failed": {"barrier for electrons": "an error in a change of 1.63 eV, against a bar of 0.50 and 1.60 for predicting no change"}}, "known_limit": "Against 12 measured cases on GaN and SiC, ten of this method's conduction edges were within about 0.8 eV, as often high as low. MgO's was about 3 eV too low, and that of an oxide of Al and Ti 1.5 eV too high. So a change in the barrier for electrons between insulators was no better than predicting none.", "caveats": ["By our own rule, a cell is partly crystallised if its cations' strongest Bragg peak is over half a perfect crystal's. Glassy ones have 0.15 to 0.4 of it, and some lie between.", "The hybrid's gaps of these glasses can miss those of real films by about 2 eV either way. Silica's is 9.9 eV against a measured 8.9 (Afanas'ev and Stesmans, 2000), and MgO's barriers on GaN are 2.3 eV for holes and 0.1 for electrons, against a measured 1.2 and 2.8 (Supardan and colleagues, 2019)."], "quench_ps": 13.8, "partly_crystallised": false, "strongest_bragg_peak_of_the_cations": 0.206, "barriers_ev": {"electrons": -0.268, "holes": 3.061}, "r2scan_gap_at_one_k_point_ev": 2.182, "largest_force_left_ev_angstrom": 0.084, "structure_from_learned_potential": {"lattice_angstrom": [[9.228, 5.328, 0.0], [-9.228, 5.328, 0.0], [0.0, 0.0, 45.257]], "sites_fractional": [["Si", 0.9964, 0.4957, 0.6051], ["Si", 0.1602, 0.829, 0.6067], ["Si", 0.003, 0.0045, 0.6059], ["Si", 0.1689, 0.3371, 0.6054], ["Si", 0.3336, 0.6648, 0.6053], ["Si", 0.337, 0.1697, 0.6077], ["Si", 0.5027, 0.5037, 0.6068], ["Si", 0.6653, 0.8327, 0.6052], ["Si", 0.4971, 0.9919, 0.6068], ["Si", 0.6705, 0.332, 0.6061], ["Si", 0.8284, 0.6667, 0.6048], ["Si", 0.8309, 0.1643, 0.6035], ["C", 0.1651, 0.6642, 0.5924], ["C", 0.3314, 0.9985, 0.5939], ["C", 0.1706, 0.1693, 0.5923], ["C", 0.3358, 0.5009, 0.5916], ["C", 0.499, 0.8306, 0.5912], ["C", 0.503, 0.3352, 0.5934], ["C", 0.6646, 0.6671, 0.591], ["C", 0.8334, 0.9986, 0.5917], ["C", 0.6623, 0.1623, 0.5916], ["C", 0.8331, 0.5007, 0.5916], ["C", 0.998, 0.8343, 0.5918], ["C", 0.9992, 0.3323, 0.5908], ["Si", 0.1663, 0.6661, 0.5502], ["Si", 0.3329, 1.0, 0.5509], ["Si", 0.1677, 0.1671, 0.5503], ["Si", 0.3341, 0.5003, 0.55], ["Si", 0.4998, 0.8328, 0.5498], ["Si", 0.5004, 0.3336, 0.5507], ["Si", 0.6659, 0.6666, 0.5497], ["Si", 0.8333, 0.9994, 0.5499], ["Si", 0.6652, 0.1656, 0.55], ["Si", 0.8332, 0.5001, 0.5499], ["Si", 0.9997, 0.8337, 0.5501], ["Si", 0.0001, 0.3334, 0.5496], ["C", 0.1667, 0.5, 0.5361], ["C", 0.3333, 0.8333, 0.5361], ["C", 0.1667, 1.0, 0.5361], ["C", 0.3333, 0.3333, 0.5361], ["C", 0.5, 0.6667, 0.5361], ["C", 0.5, 0.1667, 0.5361], ["C", 0.6667, 0.5, 0.5361], ["C", 0.8333, 0.8333, 0.5361], ["C", 0.6667, 1.0, 0.5361], ["C", 0.8333, 0.3333, 0.5361], ["C", 0.0, 0.6667, 0.5361], ["C", 0.0, 0.1667, 0.5361], ["Si", 0.1667, 0.5, 0.4943], ["Si", 0.3333, 0.8333, 0.4943], ["Si", 0.1667, 1.0, 0.4943], ["Si", 0.3333, 0.3333, 0.4943], ["Si", 0.5, 0.6667, 0.4943], ["Si", 0.5, 0.1667, 0.4943], ["Si", 0.6667, 0.5, 0.4943], ["Si", 0.8333, 0.8333, 0.4943], ["Si", 0.6667, 1.0, 0.4943], ["Si", 0.8333, 0.3333, 0.4943], ["Si", 0.0, 0.6667, 0.4943], ["Si", 0.0, 0.1667, 0.4943], ["C", 0.1667, 0.6667, 0.4803], ["C", 0.3333, 0.0, 0.4803], ["C", 0.1667, 0.1667, 0.4803], ["C", 0.3333, 0.5, 0.4803], ["C", 0.5, 0.8333, 0.4803], ["C", 0.5, 0.3333, 0.4803], ["C", 0.6667, 0.6667, 0.4803], ["C", 0.8333, 0.0, 0.4803], ["C", 0.6667, 0.1667, 0.4803], ["C", 0.8333, 0.5, 0.4803], ["C", 0.0, 0.8333, 0.4803], ["C", 0.0, 0.3333, 0.4803], ["Si", 0.1667, 0.6667, 0.4386], ["Si", 0.3333, 0.0, 0.4386], ["Si", 0.1667, 0.1667, 0.4386], ["Si", 0.3333, 0.5, 0.4386], ["Si", 0.5, 0.8333, 0.4386], ["Si", 0.5, 0.3333, 0.4386], ["Si", 0.6667, 0.6667, 0.4386], ["Si", 0.8333, 0.0, 0.4386], ["Si", 0.6667, 0.1667, 0.4386], ["Si", 0.8333, 0.5, 0.4386], ["Si", 0.0, 0.8333, 0.4386], ["Si", 0.0, 0.3333, 0.4386], ["C", 1.0, 0.5, 0.4248], ["C", 0.1667, 0.8333, 0.4248], ["C", 0.0, 0.0, 0.4248], ["C", 0.1667, 0.3333, 0.4248], ["C", 0.3333, 0.6667, 0.4248], ["C", 0.3333, 0.1667, 0.4248], ["C", 0.5, 0.5, 0.4248], ["C", 0.6667, 0.8333, 0.4248], ["C", 0.5, 1.0, 0.4248], ["C", 0.6667, 0.3333, 0.4248], ["C", 0.8333, 0.6667, 0.4248], ["C", 0.8333, 0.1667, 0.4248], ["Si", 1.0, 0.5, 0.383], ["Si", 0.1667, 0.8333, 0.383], ["Si", 0.0, 0.0, 0.383], ["Si", 0.1667, 0.3333, 0.383], ["Si", 0.3333, 0.6667, 0.383], ["Si", 0.3333, 0.1667, 0.383], ["Si", 0.5, 0.5, 0.383], ["Si", 0.6667, 0.8333, 0.383], ["Si", 0.5, 1.0, 0.383], ["Si", 0.6667, 0.3333, 0.383], ["Si", 0.8333, 0.6667, 0.383], ["Si", 0.8333, 0.1667, 0.383], ["C", 0.1667, 0.6667, 0.369], ["C", 0.3333, 0.0, 0.369], ["C", 0.1667, 0.1667, 0.369], ["C", 0.3333, 0.5, 0.369], ["C", 0.5, 0.8333, 0.369], ["C", 0.5, 0.3333, 0.369], ["C", 0.6667, 0.6667, 0.369], ["C", 0.8333, 0.0, 0.369], ["C", 0.6667, 0.1667, 0.369], ["C", 0.8333, 0.5, 0.369], ["C", 0.0, 0.8333, 0.369], ["C", 0.0, 0.3333, 0.369], ["H", 0.1667, 0.6667, 0.3454], ["H", 0.3333, 0.0, 0.3454], ["H", 0.1667, 0.1667, 0.3454], ["H", 0.3333, 0.5, 0.3454], ["H", 0.5, 0.8333, 0.3454], ["H", 0.5, 0.3333, 0.3454], ["H", 0.6667, 0.6667, 0.3454], ["H", 0.8333, 0.0, 0.3454], ["H", 0.6667, 0.1667, 0.3454], ["H", 0.8333, 0.5, 0.3454], ["H", 0.0, 0.8333, 0.3454], ["H", 0.0, 0.3333, 0.3454], ["Si", 0.9968, 0.5008, 0.9994], ["Si", 0.1678, 0.8372, 0.0005], ["Si", 0.9988, 0.004, 0.9983], ["Si", 0.1745, 0.3403, 0.9994], ["Si", 0.337, 0.6685, 0.0004], ["Si", 0.3359, 0.1706, 0.0017], ["Si", 0.503, 0.5057, 0.0013], ["Si", 0.6706, 0.8433, 0.9987], ["Si", 0.497, 0.0025, 0.0011], ["Si", 0.6659, 0.3369, 0.0013], ["Si", 0.834, 0.6705, 0.9999], ["Si", 0.8346, 0.1721, 0.9989], ["C", 0.1669, 0.6679, 0.0127], ["C", 0.3318, 0.0026, 0.015], ["C", 0.1671, 0.1693, 0.0131], ["C", 0.3368, 0.5045, 0.0148], ["C", 0.5006, 0.8365, 0.0139], ["C", 0.5009, 0.3374, 0.0146], ["C", 0.6697, 0.673, 0.0133], ["C", 0.8363, 0.0057, 0.0139], ["C", 0.6657, 0.1699, 0.0137], ["C", 0.8333, 0.503, 0.0139], ["C", 0.0001, 0.8368, 0.0131], ["C", 0.0045, 0.3389, 0.0128], ["Si", 0.1666, 0.6665, 0.0553], ["Si", 0.3329, 0.0002, 0.0562], ["Si", 0.1659, 0.1668, 0.0553], ["Si", 0.3337, 0.5008, 0.056], ["Si", 0.5004, 0.8338, 0.0555], ["Si", 0.5001, 0.3339, 0.0562], ["Si", 0.6675, 0.6684, 0.0554], ["Si", 0.834, 0.001, 0.0552], ["Si", 0.6666, 0.167, 0.0555], ["Si", 0.8335, 0.5005, 0.0558], ["Si", 0.9997, 0.8342, 0.0553], ["Si", 0.001, 0.3343, 0.055], ["C", 0.1667, 0.5, 0.0694], ["C", 0.3333, 0.8333, 0.0694], ["C", 0.1667, 1.0, 0.0694], ["C", 0.3333, 0.3333, 0.0694], ["C", 0.5, 0.6667, 0.0694], ["C", 0.5, 0.1667, 0.0694], ["C", 0.6667, 0.5, 0.0694], ["C", 0.8333, 0.8333, 0.0694], ["C", 0.6667, 1.0, 0.0694], ["C", 0.8333, 0.3333, 0.0694], ["C", 0.0, 0.6667, 0.0694], ["C", 0.0, 0.1667, 0.0694], ["Si", 0.1667, 0.5, 0.1113], ["Si", 0.3333, 0.8333, 0.1113], ["Si", 0.1667, 1.0, 0.1113], ["Si", 0.3333, 0.3333, 0.1113], ["Si", 0.5, 0.6667, 0.1113], ["Si", 0.5, 0.1667, 0.1113], ["Si", 0.6667, 0.5, 0.1113], ["Si", 0.8333, 0.8333, 0.1113], ["Si", 0.6667, 1.0, 0.1113], ["Si", 0.8333, 0.3333, 0.1113], ["Si", 0.0, 0.6667, 0.1113], ["Si", 0.0, 0.1667, 0.1113], ["C", 0.1667, 0.6667, 0.1252], ["C", 0.3333, 0.0, 0.1252], ["C", 0.1667, 0.1667, 0.1252], ["C", 0.3333, 0.5, 0.1252], ["C", 0.5, 0.8333, 0.1252], ["C", 0.5, 0.3333, 0.1252], ["C", 0.6667, 0.6667, 0.1252], ["C", 0.8333, 0.0, 0.1252], ["C", 0.6667, 0.1667, 0.1252], ["C", 0.8333, 0.5, 0.1252], ["C", 0.0, 0.8333, 0.1252], ["C", 0.0, 0.3333, 0.1252], ["Si", 0.1667, 0.6667, 0.1669], ["Si", 0.3333, 0.0, 0.1669], ["Si", 0.1667, 0.1667, 0.1669], ["Si", 0.3333, 0.5, 0.1669], ["Si", 0.5, 0.8333, 0.1669], ["Si", 0.5, 0.3333, 0.1669], ["Si", 0.6667, 0.6667, 0.1669], ["Si", 0.8333, 0.0, 0.1669], ["Si", 0.6667, 0.1667, 0.1669], ["Si", 0.8333, 0.5, 0.1669], ["Si", 0.0, 0.8333, 0.1669], ["Si", 0.0, 0.3333, 0.1669], ["C", 1.0, 0.5, 0.1807], ["C", 0.1667, 0.8333, 0.1807], ["C", 0.0, 0.0, 0.1807], ["C", 0.1667, 0.3333, 0.1807], ["C", 0.3333, 0.6667, 0.1807], ["C", 0.3333, 0.1667, 0.1807], ["C", 0.5, 0.5, 0.1807], ["C", 0.6667, 0.8333, 0.1807], ["C", 0.5, 1.0, 0.1807], ["C", 0.6667, 0.3333, 0.1807], ["C", 0.8333, 0.6667, 0.1807], ["C", 0.8333, 0.1667, 0.1807], ["Si", 1.0, 0.5, 0.2225], ["Si", 0.1667, 0.8333, 0.2225], ["Si", 0.0, 0.0, 0.2225], ["Si", 0.1667, 0.3333, 0.2225], ["Si", 0.3333, 0.6667, 0.2225], ["Si", 0.3333, 0.1667, 0.2225], ["Si", 0.5, 0.5, 0.2225], ["Si", 0.6667, 0.8333, 0.2225], ["Si", 0.5, 1.0, 0.2225], ["Si", 0.6667, 0.3333, 0.2225], ["Si", 0.8333, 0.6667, 0.2225], ["Si", 0.8333, 0.1667, 0.2225], ["C", 0.1667, 0.6667, 0.2365], ["C", 0.3333, 0.0, 0.2365], ["C", 0.1667, 0.1667, 0.2365], ["C", 0.3333, 0.5, 0.2365], ["C", 0.5, 0.8333, 0.2365], ["C", 0.5, 0.3333, 0.2365], ["C", 0.6667, 0.6667, 0.2365], ["C", 0.8333, 0.0, 0.2365], ["C", 0.6667, 0.1667, 0.2365], ["C", 0.8333, 0.5, 0.2365], ["C", 0.0, 0.8333, 0.2365], ["C", 0.0, 0.3333, 0.2365], ["H", 0.1667, 0.6667, 0.2601], ["H", 0.3333, 0.0, 0.2601], ["H", 0.1667, 0.1667, 0.2601], ["H", 0.3333, 0.5, 0.2601], ["H", 0.5, 0.8333, 0.2601], ["H", 0.5, 0.3333, 0.2601], ["H", 0.6667, 0.6667, 0.2601], ["H", 0.8333, 0.0, 0.2601], ["H", 0.6667, 0.1667, 0.2601], ["H", 0.8333, 0.5, 0.2601], ["H", 0.0, 0.8333, 0.2601], ["H", 0.0, 0.3333, 0.2601], ["O", 0.8338, 0.1672, 0.6397], ["Mg", 0.1438, 0.6556, 0.6643], ["O", 0.8862, 0.9642, 0.7786], ["Ge", 0.6681, 0.6758, 0.6669], ["O", 0.4382, 0.641, 0.8016], ["O", 0.7917, 0.7717, 0.8335], ["Mg", 0.7889, 0.1476, 0.7167], ["Ge", 0.6608, 0.0013, 0.8522], ["O", 0.1236, 0.4807, 0.813], ["Ge", 0.4901, 0.8257, 0.6672], ["Mg", 0.855, 0.6643, 0.7165], ["O", 0.6729, 0.8621, 0.9636], ["Ge", 0.6976, 0.3896, 0.7786], ["Ge", 0.8354, 0.6433, 0.8221], ["O", 0.9816, 0.5097, 0.9624], ["O", 0.9529, 0.2187, 0.7982], ["O", 0.8514, 0.3972, 0.7943], ["Ge", 0.3679, 0.509, 0.94], ["Mg", 0.495, 0.053, 0.808], ["Mg", 0.986, 0.3063, 0.8401], ["O", 0.3571, 0.1858, 0.6442], ["O", 0.6512, 0.9898, 0.8112], ["O", 0.1806, 0.3255, 0.8644], ["Ge", 0.6577, 0.8044, 0.8995], ["O", 0.0264, 0.193, 0.9148], ["Ge", 0.9919, 0.9824, 0.7455], ["O", 0.6809, 0.4481, 0.9151], ["O", 0.9536, 0.3433, 0.7407], ["O", 0.6552, 0.826, 0.6421], ["Mg", 0.9904, 0.8461, 0.9315], ["O", 0.2823, 0.9508, 0.8008], ["Mg", 0.1743, 0.6669, 0.9367], ["O", 0.3772, 0.3566, 0.9206], ["Ge", 0.3176, 0.1699, 0.6817], ["O", 0.8402, 0.6695, 0.9626], ["O", 0.0121, 0.0156, 0.6421], ["O", 0.7237, 0.4541, 0.7417], ["O", 0.506, 0.5041, 0.8565], ["O", 0.1686, 0.831, 0.8617], ["O", 0.8397, 0.8427, 0.8997], ["O", 0.9986, 0.4182, 0.877], ["O", 0.9568, 0.0859, 0.721], ["O", 0.3159, 0.7729, 0.6888], ["O", 0.5073, 0.6695, 0.9184], ["O", 0.0882, 0.0205, 0.8331], ["Mg", 0.3628, 0.1295, 0.7556], ["Mg", 0.0139, 0.6153, 0.8742], ["Ge", 0.3819, 0.9361, 0.7077], ["O", 0.5621, 0.9783, 0.6977], ["Mg", 0.6265, 0.4215, 0.8713], ["O", 0.8335, 0.1835, 0.9643], ["Mg", 0.36, 0.0223, 0.8814], ["O", 0.6668, 0.3603, 0.9643], ["Ge", 0.6346, 0.3699, 0.7074], ["O", 0.3505, 0.1716, 0.9648], ["O", 0.4727, 0.9927, 0.9653], ["O", 0.6932, 0.3303, 0.6419], ["O", 0.5171, 0.6864, 0.6853], ["O", 0.5356, 0.2267, 0.7827], ["O", 0.3321, 0.6637, 0.6422], ["O", 0.5107, 0.5217, 0.6433], ["Ge", 0.3454, 0.3373, 0.8519], ["Mg", 0.579, 0.6753, 0.8309], ["O", 0.8495, 0.0973, 0.856], ["O", 0.9962, 0.6028, 0.6994], ["Mg", 0.1296, 0.2955, 0.7252], ["O", 0.8274, 0.7937, 0.6894], ["O", 0.4124, 0.2257, 0.8625], ["O", 0.4913, 0.9638, 0.6425], ["O", 0.5996, 0.8157, 0.8621], ["Ge", 0.1467, 0.894, 0.8277], ["O", 0.6621, 0.5289, 0.6927], ["Mg", 0.3242, 0.493, 0.6695], ["O", 0.2566, 0.9911, 0.6918], ["Mg", 0.1053, 0.1461, 0.7984], ["O", 0.9861, 0.482, 0.6421], ["O", 0.2094, 0.352, 0.9638], ["O", 0.2895, 0.3265, 0.8135], ["Mg", 0.9125, 0.9454, 0.8589], ["O", 0.1903, 0.007, 0.9187], ["O", 0.451, 0.2378, 0.7132], ["Ge", 0.0643, 0.5155, 0.7211], ["O", 0.1695, 0.1116, 0.7596], ["O", 0.2245, 0.2581, 0.6905], ["O", 0.5031, 0.5019, 0.9649], ["O", 0.2219, 0.5107, 0.9174], ["O", 0.9993, 0.0052, 0.9617], ["Mg", 0.1504, 0.8011, 0.7662], ["O", 0.1982, 0.4922, 0.7048], ["Ge", 0.0164, 0.413, 0.778], ["Mg", 0.0258, 0.1827, 0.6641], ["O", 0.1882, 0.3972, 0.7659], ["O", 0.7226, 0.2822, 0.6952], ["O", 0.1743, 0.8417, 0.964], ["O", 0.0137, 0.7372, 0.807], ["O", 0.1734, 0.3484, 0.6409], ["O", 0.3347, 0.8568, 0.9178], ["O", 0.4762, 0.1523, 0.9192], ["Ge", 0.7912, 0.0615, 0.7836], ["O", 0.9414, 0.2791, 0.6865], ["O", 0.8257, 0.5406, 0.8533], ["O", 0.6923, 0.5316, 0.7981], ["O", 0.0978, 0.597, 0.7581], ["O", 0.5269, 0.0486, 0.8533], ["Ge", 0.8373, 0.5252, 0.9411], ["O", 0.3396, 0.9398, 0.7445], ["O", 0.7037, 0.088, 0.7556], ["O", 0.3407, 0.6589, 0.9634], ["O", 0.6684, 0.9666, 0.9106], ["O", 0.8133, 0.674, 0.6408], ["O", 0.9932, 0.8202, 0.7432], ["Ge", 0.0989, 0.3567, 0.8968], ["Mg", 0.1759, 0.1728, 0.9377], ["Ge", 0.5132, 0.3174, 0.9362], ["O", 0.9816, 0.6459, 0.9164], ["Ge", 0.8361, 0.3152, 0.6609], ["O", 0.1316, 0.8069, 0.6422], ["Mg", 0.5063, 0.856, 0.94], ["Ge", 0.3284, 0.9934, 0.9403], ["Mg", 0.8416, 0.0523, 0.9377], ["Mg", 0.9847, 0.8409, 0.6611], ["Ge", 0.2841, 0.4825, 0.7982]]}, "structure_after_r2scan": {"lattice_angstrom": [[9.228, 5.328, 0.0], [-9.228, 5.328, 0.0], [0.0, 0.0, 45.257]], "sites_fractional": [["Si", 0.9954, 0.4926, 0.6052], ["Si", 0.1592, 0.8259, 0.6066], ["Si", 0.0022, 0.0009, 0.6054], ["Si", 0.1684, 0.3348, 0.605], ["Si", 0.3329, 0.6629, 0.6049], ["Si", 0.3358, 0.1667, 0.6076], ["Si", 0.5019, 0.5011, 0.6064], ["Si", 0.6647, 0.8306, 0.6049], ["Si", 0.4969, 0.9901, 0.6067], ["Si", 0.67, 0.3293, 0.6062], ["Si", 0.8275, 0.6642, 0.6045], ["Si", 0.8305, 0.162, 0.6031], ["C", 0.1643, 0.6617, 0.5924], ["C", 0.3307, 0.9962, 0.594], ["C", 0.1698, 0.167, 0.5922], ["C", 0.3352, 0.4989, 0.5914], ["C", 0.4985, 0.829, 0.591], ["C", 0.5023, 0.3325, 0.5935], ["C", 0.664, 0.6651, 0.5908], ["C", 0.8329, 0.9964, 0.5915], ["C", 0.6619, 0.1603, 0.5915], ["C", 0.8325, 0.4986, 0.5917], ["C", 0.9974, 0.8315, 0.5916], ["C", 0.9987, 0.3302, 0.5907], ["Si", 0.1659, 0.6655, 0.5502], ["Si", 0.3327, 0.9995, 0.551], ["Si", 0.1677, 0.1667, 0.5503], ["Si", 0.3341, 0.4999, 0.5499], ["Si", 0.4998, 0.8325, 0.5497], ["Si", 0.5004, 0.3332, 0.5507], ["Si", 0.6657, 0.6663, 0.5496], ["Si", 0.8332, 0.9989, 0.5498], ["Si", 0.665, 0.1652, 0.55], ["Si", 0.8332, 0.4997, 0.55], ["Si", 0.9996, 0.8332, 0.55], ["Si", 0.0, 0.3332, 0.5495], ["C", 0.1667, 0.5, 0.5361], ["C", 0.3333, 0.8333, 0.5361], ["C", 0.1667, 1.0, 0.5361], ["C", 0.3333, 0.3333, 0.5361], ["C", 0.5, 0.6667, 0.5361], ["C", 0.5, 0.1667, 0.5361], ["C", 0.6667, 0.5, 0.5361], ["C", 0.8333, 0.8333, 0.5361], ["C", 0.6667, 1.0, 0.5361], ["C", 0.8333, 0.3333, 0.5361], ["C", 0.0, 0.6667, 0.5361], ["C", 0.0, 0.1667, 0.5361], ["Si", 0.1667, 0.5, 0.4943], ["Si", 0.3333, 0.8333, 0.4943], ["Si", 0.1667, 1.0, 0.4943], ["Si", 0.3333, 0.3333, 0.4943], ["Si", 0.5, 0.6667, 0.4943], ["Si", 0.5, 0.1667, 0.4943], ["Si", 0.6667, 0.5, 0.4943], ["Si", 0.8333, 0.8333, 0.4943], ["Si", 0.6667, 1.0, 0.4943], ["Si", 0.8333, 0.3333, 0.4943], ["Si", 0.0, 0.6667, 0.4943], ["Si", 0.0, 0.1667, 0.4943], ["C", 0.1667, 0.6667, 0.4803], ["C", 0.3333, 0.0, 0.4803], ["C", 0.1667, 0.1667, 0.4803], ["C", 0.3333, 0.5, 0.4803], ["C", 0.5, 0.8333, 0.4803], ["C", 0.5, 0.3333, 0.4803], ["C", 0.6667, 0.6667, 0.4803], ["C", 0.8333, 0.0, 0.4803], ["C", 0.6667, 0.1667, 0.4803], ["C", 0.8333, 0.5, 0.4803], ["C", 0.0, 0.8333, 0.4803], ["C", 0.0, 0.3333, 0.4803], ["Si", 0.1667, 0.6667, 0.4386], ["Si", 0.3333, 0.0, 0.4386], ["Si", 0.1667, 0.1667, 0.4386], ["Si", 0.3333, 0.5, 0.4386], ["Si", 0.5, 0.8333, 0.4386], ["Si", 0.5, 0.3333, 0.4386], ["Si", 0.6667, 0.6667, 0.4386], ["Si", 0.8333, 0.0, 0.4386], ["Si", 0.6667, 0.1667, 0.4386], ["Si", 0.8333, 0.5, 0.4386], ["Si", 0.0, 0.8333, 0.4386], ["Si", 0.0, 0.3333, 0.4386], ["C", 1.0, 0.5, 0.4248], ["C", 0.1667, 0.8333, 0.4248], ["C", 0.0, 0.0, 0.4248], ["C", 0.1667, 0.3333, 0.4248], ["C", 0.3333, 0.6667, 0.4248], ["C", 0.3333, 0.1667, 0.4248], ["C", 0.5, 0.5, 0.4248], ["C", 0.6667, 0.8333, 0.4248], ["C", 0.5, 1.0, 0.4248], ["C", 0.6667, 0.3333, 0.4248], ["C", 0.8333, 0.6667, 0.4248], ["C", 0.8333, 0.1667, 0.4248], ["Si", 1.0, 0.5, 0.383], ["Si", 0.1667, 0.8333, 0.383], ["Si", 0.0, 0.0, 0.383], ["Si", 0.1667, 0.3333, 0.383], ["Si", 0.3333, 0.6667, 0.383], ["Si", 0.3333, 0.1667, 0.383], ["Si", 0.5, 0.5, 0.383], ["Si", 0.6667, 0.8333, 0.383], ["Si", 0.5, 1.0, 0.383], ["Si", 0.6667, 0.3333, 0.383], ["Si", 0.8333, 0.6667, 0.383], ["Si", 0.8333, 0.1667, 0.383], ["C", 0.1667, 0.6667, 0.369], ["C", 0.3333, 0.0, 0.369], ["C", 0.1667, 0.1667, 0.369], ["C", 0.3333, 0.5, 0.369], ["C", 0.5, 0.8333, 0.369], ["C", 0.5, 0.3333, 0.369], ["C", 0.6667, 0.6667, 0.369], ["C", 0.8333, 0.0, 0.369], ["C", 0.6667, 0.1667, 0.369], ["C", 0.8333, 0.5, 0.369], ["C", 0.0, 0.8333, 0.369], ["C", 0.0, 0.3333, 0.369], ["H", 0.1667, 0.6667, 0.3454], ["H", 0.3333, 0.0, 0.3454], ["H", 0.1667, 0.1667, 0.3454], ["H", 0.3333, 0.5, 0.3454], ["H", 0.5, 0.8333, 0.3454], ["H", 0.5, 0.3333, 0.3454], ["H", 0.6667, 0.6667, 0.3454], ["H", 0.8333, 0.0, 0.3454], ["H", 0.6667, 0.1667, 0.3454], ["H", 0.8333, 0.5, 0.3454], ["H", 0.0, 0.8333, 0.3454], ["H", 0.0, 0.3333, 0.3454], ["Si", 0.9959, 0.4988, 0.9996], ["Si", 0.1673, 0.8353, 0.0006], ["Si", 0.9981, 0.0018, 0.9985], ["Si", 0.1734, 0.3383, 0.9994], ["Si", 0.3359, 0.6664, 0.0003], ["Si", 0.3355, 0.1689, 0.0017], ["Si", 0.5023, 0.5037, 0.0012], ["Si", 0.6699, 0.8414, 0.9987], ["Si", 0.4967, 0.0007, 0.001], ["Si", 0.6656, 0.3353, 0.0015], ["Si", 0.8334, 0.6686, 0.9999], ["Si", 0.834, 0.1706, 0.9986], ["C", 0.1664, 0.6664, 0.0127], ["C", 0.3316, 0.0012, 0.0149], ["C", 0.1667, 0.1677, 0.0131], ["C", 0.3361, 0.5028, 0.0147], ["C", 0.5, 0.8349, 0.0138], ["C", 0.5005, 0.336, 0.0146], ["C", 0.669, 0.6714, 0.0131], ["C", 0.8355, 0.0041, 0.0137], ["C", 0.6653, 0.1683, 0.0136], ["C", 0.8326, 0.5016, 0.014], ["C", 0.9998, 0.835, 0.0131], ["C", 0.0036, 0.3369, 0.0128], ["Si", 0.1666, 0.6661, 0.0553], ["Si", 0.3327, 1.0, 0.0561], ["Si", 0.1658, 0.1664, 0.0553], ["Si", 0.3337, 0.5005, 0.0559], ["Si", 0.5002, 0.8334, 0.0555], ["Si", 0.5, 0.3336, 0.0561], ["Si", 0.6674, 0.668, 0.0553], ["Si", 0.8338, 0.0007, 0.0551], ["Si", 0.6665, 0.1666, 0.0554], ["Si", 0.8333, 0.5002, 0.0558], ["Si", 0.9995, 0.8338, 0.0553], ["Si", 0.0009, 0.3339, 0.055], ["C", 0.1667, 0.5, 0.0694], ["C", 0.3333, 0.8333, 0.0694], ["C", 0.1667, 1.0, 0.0694], ["C", 0.3333, 0.3333, 0.0694], ["C", 0.5, 0.6667, 0.0694], ["C", 0.5, 0.1667, 0.0694], ["C", 0.6667, 0.5, 0.0694], ["C", 0.8333, 0.8333, 0.0694], ["C", 0.6667, 1.0, 0.0694], ["C", 0.8333, 0.3333, 0.0694], ["C", 0.0, 0.6667, 0.0694], ["C", 0.0, 0.1667, 0.0694], ["Si", 0.1667, 0.5, 0.1113], ["Si", 0.3333, 0.8333, 0.1113], ["Si", 0.1667, 1.0, 0.1113], ["Si", 0.3333, 0.3333, 0.1113], ["Si", 0.5, 0.6667, 0.1113], ["Si", 0.5, 0.1667, 0.1113], ["Si", 0.6667, 0.5, 0.1113], ["Si", 0.8333, 0.8333, 0.1113], ["Si", 0.6667, 1.0, 0.1113], ["Si", 0.8333, 0.3333, 0.1113], ["Si", 0.0, 0.6667, 0.1113], ["Si", 0.0, 0.1667, 0.1113], ["C", 0.1667, 0.6667, 0.1252], ["C", 0.3333, 0.0, 0.1252], ["C", 0.1667, 0.1667, 0.1252], ["C", 0.3333, 0.5, 0.1252], ["C", 0.5, 0.8333, 0.1252], ["C", 0.5, 0.3333, 0.1252], ["C", 0.6667, 0.6667, 0.1252], ["C", 0.8333, 0.0, 0.1252], ["C", 0.6667, 0.1667, 0.1252], ["C", 0.8333, 0.5, 0.1252], ["C", 0.0, 0.8333, 0.1252], ["C", 0.0, 0.3333, 0.1252], ["Si", 0.1667, 0.6667, 0.1669], ["Si", 0.3333, 0.0, 0.1669], ["Si", 0.1667, 0.1667, 0.1669], ["Si", 0.3333, 0.5, 0.1669], ["Si", 0.5, 0.8333, 0.1669], ["Si", 0.5, 0.3333, 0.1669], ["Si", 0.6667, 0.6667, 0.1669], ["Si", 0.8333, 0.0, 0.1669], ["Si", 0.6667, 0.1667, 0.1669], ["Si", 0.8333, 0.5, 0.1669], ["Si", 0.0, 0.8333, 0.1669], ["Si", 0.0, 0.3333, 0.1669], ["C", 1.0, 0.5, 0.1807], ["C", 0.1667, 0.8333, 0.1807], ["C", 0.0, 0.0, 0.1807], ["C", 0.1667, 0.3333, 0.1807], ["C", 0.3333, 0.6667, 0.1807], ["C", 0.3333, 0.1667, 0.1807], ["C", 0.5, 0.5, 0.1807], ["C", 0.6667, 0.8333, 0.1807], ["C", 0.5, 1.0, 0.1807], ["C", 0.6667, 0.3333, 0.1807], ["C", 0.8333, 0.6667, 0.1807], ["C", 0.8333, 0.1667, 0.1807], ["Si", 1.0, 0.5, 0.2225], ["Si", 0.1667, 0.8333, 0.2225], ["Si", 0.0, 0.0, 0.2225], ["Si", 0.1667, 0.3333, 0.2225], ["Si", 0.3333, 0.6667, 0.2225], ["Si", 0.3333, 0.1667, 0.2225], ["Si", 0.5, 0.5, 0.2225], ["Si", 0.6667, 0.8333, 0.2225], ["Si", 0.5, 1.0, 0.2225], ["Si", 0.6667, 0.3333, 0.2225], ["Si", 0.8333, 0.6667, 0.2225], ["Si", 0.8333, 0.1667, 0.2225], ["C", 0.1667, 0.6667, 0.2365], ["C", 0.3333, 0.0, 0.2365], ["C", 0.1667, 0.1667, 0.2365], ["C", 0.3333, 0.5, 0.2365], ["C", 0.5, 0.8333, 0.2365], ["C", 0.5, 0.3333, 0.2365], ["C", 0.6667, 0.6667, 0.2365], ["C", 0.8333, 0.0, 0.2365], ["C", 0.6667, 0.1667, 0.2365], ["C", 0.8333, 0.5, 0.2365], ["C", 0.0, 0.8333, 0.2365], ["C", 0.0, 0.3333, 0.2365], ["H", 0.1667, 0.6667, 0.2601], ["H", 0.3333, 0.0, 0.2601], ["H", 0.1667, 0.1667, 0.2601], ["H", 0.3333, 0.5, 0.2601], ["H", 0.5, 0.8333, 0.2601], ["H", 0.5, 0.3333, 0.2601], ["H", 0.6667, 0.6667, 0.2601], ["H", 0.8333, 0.0, 0.2601], ["H", 0.6667, 0.1667, 0.2601], ["H", 0.8333, 0.5, 0.2601], ["H", 0.0, 0.8333, 0.2601], ["H", 0.0, 0.3333, 0.2601], ["O", 0.8342, 0.1633, 0.6392], ["Mg", 0.142, 0.6496, 0.6644], ["O", 0.8803, 0.9511, 0.7803], ["Ge", 0.6663, 0.6716, 0.6663], ["O", 0.4387, 0.6225, 0.8007], ["O", 0.7898, 0.7563, 0.8347], ["Mg", 0.7799, 0.1326, 0.7167], ["Ge", 0.6608, 0.9919, 0.8534], ["O", 0.1234, 0.469, 0.8125], ["Ge", 0.489, 0.8219, 0.6666], ["Mg", 0.8488, 0.6573, 0.7163], ["O", 0.6722, 0.8594, 0.9634], ["Ge", 0.6945, 0.3787, 0.7783], ["Ge", 0.8335, 0.629, 0.8226], ["O", 0.9801, 0.5057, 0.9626], ["O", 0.9494, 0.2085, 0.7982], ["O", 0.8499, 0.388, 0.7936], ["Ge", 0.3645, 0.5035, 0.9402], ["Mg", 0.4932, 0.0424, 0.809], ["Mg", 0.9854, 0.2974, 0.8401], ["O", 0.3548, 0.1817, 0.6443], ["O", 0.6484, 0.9799, 0.8122], ["O", 0.1791, 0.3169, 0.8646], ["Ge", 0.6568, 0.7949, 0.9], ["O", 0.0248, 0.1844, 0.9148], ["Ge", 0.9874, 0.9703, 0.7473], ["O", 0.6794, 0.444, 0.9153], ["O", 0.9509, 0.3407, 0.74], ["O", 0.6536, 0.8224, 0.6419], ["Mg", 0.9916, 0.8396, 0.9327], ["O", 0.2814, 0.9373, 0.8019], ["Mg", 0.1732, 0.6624, 0.9371], ["O", 0.376, 0.3524, 0.9206], ["Ge", 0.3118, 0.1606, 0.6816], ["O", 0.8402, 0.6663, 0.9626], ["O", 0.0105, 0.0087, 0.6415], ["O", 0.715, 0.4437, 0.7416], ["O", 0.5036, 0.4894, 0.856], ["O", 0.165, 0.817, 0.8624], ["O", 0.8379, 0.8322, 0.9005], ["O", 0.9963, 0.4075, 0.8769], ["O", 0.9504, 0.0753, 0.7238], ["O", 0.3155, 0.7687, 0.6884], ["O", 0.5027, 0.6646, 0.9184], ["O", 0.0849, 0.0058, 0.834], ["Mg", 0.36, 0.1205, 0.7563], ["Mg", 0.0103, 0.6036, 0.8749], ["Ge", 0.3795, 0.9292, 0.7079], ["O", 0.5607, 0.9737, 0.6978], ["Mg", 0.6236, 0.408, 0.8716], ["O", 0.8331, 0.1803, 0.9639], ["Mg", 0.3572, 0.0102, 0.8821], ["O", 0.6664, 0.3583, 0.9643], ["Ge", 0.6311, 0.3633, 0.7067], ["O", 0.3506, 0.1695, 0.9647], ["O", 0.4719, 0.9888, 0.9651], ["O", 0.6938, 0.3252, 0.642], ["O", 0.5157, 0.6825, 0.6849], ["O", 0.5329, 0.2155, 0.7831], ["O", 0.3321, 0.6619, 0.6418], ["O", 0.5096, 0.519, 0.6429], ["Ge", 0.3414, 0.3239, 0.8519], ["Mg", 0.5772, 0.663, 0.831], ["O", 0.8501, 0.0874, 0.8558], ["O", 0.9945, 0.6001, 0.6999], ["Mg", 0.11, 0.2866, 0.7225], ["O", 0.8241, 0.7885, 0.6891], ["O", 0.4066, 0.2101, 0.8618], ["O", 0.4921, 0.9617, 0.6424], ["O", 0.6014, 0.8054, 0.8623], ["Ge", 0.1447, 0.8806, 0.8285], ["O", 0.66, 0.5229, 0.6921], ["Mg", 0.3243, 0.4923, 0.6684], ["O", 0.2538, 0.9826, 0.6917], ["Mg", 0.0973, 0.129, 0.7997], ["O", 0.9854, 0.4756, 0.6425], ["O", 0.2078, 0.3484, 0.9637], ["O", 0.2819, 0.3102, 0.8137], ["Mg", 0.9101, 0.9327, 0.8596], ["O", 0.189, 0.0017, 0.9189], ["O", 0.4472, 0.2315, 0.7124], ["Ge", 0.0646, 0.5158, 0.7218], ["O", 0.164, 0.0878, 0.7624], ["O", 0.2115, 0.241, 0.6903], ["O", 0.501, 0.4983, 0.9647], ["O", 0.2194, 0.504, 0.9172], ["O", 0.9984, 0.0015, 0.9619], ["Mg", 0.1466, 0.794, 0.7669], ["O", 0.1909, 0.4881, 0.7032], ["Ge", 0.015, 0.4029, 0.7778], ["Mg", 0.0247, 0.177, 0.6623], ["O", 0.1837, 0.384, 0.7649], ["O", 0.7242, 0.2793, 0.6953], ["O", 0.1737, 0.8389, 0.9638], ["O", 0.0119, 0.7248, 0.8075], ["O", 0.1734, 0.3459, 0.6405], ["O", 0.3352, 0.8539, 0.9177], ["O", 0.4762, 0.1497, 0.9194], ["Ge", 0.7868, 0.0501, 0.7843], ["O", 0.9357, 0.2615, 0.6868], ["O", 0.8228, 0.5235, 0.8533], ["O", 0.6916, 0.5209, 0.7981], ["O", 0.1008, 0.5919, 0.7587], ["O", 0.5275, 0.0399, 0.8544], ["Ge", 0.8354, 0.5194, 0.9415], ["O", 0.3352, 0.9315, 0.7445], ["O", 0.7005, 0.0796, 0.7563], ["O", 0.3386, 0.655, 0.9632], ["O", 0.6692, 0.9601, 0.9098], ["O", 0.8112, 0.6708, 0.6405], ["O", 0.9846, 0.8067, 0.7438], ["Ge", 0.0974, 0.3482, 0.8969], ["Mg", 0.1749, 0.1674, 0.9382], ["Ge", 0.5118, 0.3144, 0.9366], ["O", 0.9798, 0.6386, 0.9167], ["Ge", 0.8356, 0.3082, 0.6611], ["O", 0.1287, 0.8001, 0.642], ["Mg", 0.5057, 0.8522, 0.9398], ["Ge", 0.3286, 0.9905, 0.9404], ["Mg", 0.8407, 0.0454, 0.9383], ["Mg", 0.9829, 0.8354, 0.6611], ["Ge", 0.2813, 0.4671, 0.7974]]}, "definitions": "The barrier for holes is the channel's valence edge less the insulator's, and that for electrons is the insulator's conduction edge less the channel's. By our own rule, the glass's valence edge passes over one filled level for every 20 anions, which in oxides usually puts it 0.2 to 0.7 eV under the highest, and with nitrogen can put it further. Its conduction edge passes over up to as many empty levels that are spread over fewer than ten atoms.", "run_times": ["r²SCAN and HSE06 on the channel's crystal (8 atoms): 8 s on 16 vCPUs (Intel Xeon).", "melt, quench and vibrations of the glass with PET-MAD, 6 runs (120 atoms): 2,277 to 2,876 s each on 4 vCPUs (AMD EPYC).", "r²SCAN relaxation of the glass in the DFT code, 6 runs (120 atoms): 166 to 656 s each on 16 vCPUs (AMD EPYC, Intel Xeon).", "levels of the glass in the DFT code, once with HSE06 and twice with dielectric-dependent PBE0, 6 runs (120 atoms): 335 to 704 s each on 16 vCPUs (AMD EPYC).", "melt and quench of the insulator on the channel with PET-MAD, 10 runs (290 atoms): 1,160 to 1,553 s each on 16 vCPUs (AMD EPYC).", "r²SCAN relaxation of the stack in the DFT code, 10 runs (386 atoms): 234 to 552 s each on 16 vCPUs (Intel Xeon)."]}